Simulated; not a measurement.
{"formula": "AgGaAl2", "space_group": "P4/mmm", "property": "optical response and colour of a metal", "method": {"name": "r²SCAN", "program": "dft", "known_error": "In our tests on 21 metals, its reflectance near 633 nm missed the measured one by 4 percentage points in the median, but by 19 to 28 in copper, TiN and AuAl₂, and in an earlier test by 38 in VN."}, "notes": ["The spectrum is that of independent particles, without local fields or spin–orbit coupling. The free electrons' damping isn't calculated, but taken as 0.1 eV. The transitions between bands are smeared by 0.1 eV, and their lifetimes, which would smooth peaks and dips, are left out.", "A reflectance is a flat surface's at normal incidence, and the colour is that of its mirror reflection in daylight. They and ε are means over polarisations. The film is free-standing and has that mean ε, and the sunlight is AM1.5G. The sphere is far smaller than the wavelength, and a value for a range is a mean over photon energy.", "r²SCAN puts the filled d bands of Ag too high, so any transitions from them begin too low, in a true metal by some tenths of an eV.", "The lowest plasmon is taken as the first energy at which ε₁ rises through zero with an ε₂ under 2, or under 5 if that zero is sharp. The strongest peak of energy loss can lie far higher. Over 8 eV ε₁ often grazes zero, so the plasmon can be many eV wide, and another zero could have counted. Its energy hasn't been tested against measurement."], "caution": "The crystal's structure or ground state is in some doubt; see the notes after the results.", "values": {"unscreened_plasma_energy_of_free_electrons_eV": 9.69, "least_unscreened_plasma_energy_over_polarisations_eV": 8.31, "polarisation_of_plasmon_and_onset": "across c", "lowest_plasmon_eV": 14.66, "interband_onset_eV": null, "reflectance_percent": {"450 nm": 86, "550 nm": 83, "633 nm": 84, "650 nm": 84}, "permittivity_at_633_nm": {"ε1": -37, "ε2": 26}, "interband_ε2": {"0.5 eV": 105, "0.75 eV": 41, "1 eV": 50, "1.25 eV": 69, "1.5 eV": 44, "2 eV": 24, "3 eV": 9.4, "5 eV": 1.8}, "plasmonic_quality_−ε1/ε2_at_633_nm": 1.4, "colour_CIELAB": {"L*": 93, "a*": 1, "b*": -1, "C*": 1}, "sunlight_absorbed_by_an_opaque_piece_percent": 14, "daylight_through_a_10_nm_film_percent": 11, "width_of_hyperbolic_range_eV": 0.0, "absorption_of_a_small_sphere_in_water_um2_per_um3": {"400 to 700 nm": 4.3, "700 to 1350 nm": 1.3}, "mean_interband_ε2_from_800_to_2500_nm": 57}, "structure": {"cell": {"a": 2.877, "c": 8.025}, "sites": [["Ag", "1a", 0, 0, 0], ["Ga", "1b", 0, 0, 0.5], ["Al", "2h", 0.5, 0.5, 0.2443]], "relaxed_in": "r²SCAN", "starting_structure": "a calculated one from the Alexandria database"}, "ground_state": {"method": "r²SCAN", "program": "dft", "energy_above_hull_meV_per_atom": 77, "magnetic_order": "none"}, "notes_on_the_results": {"notes": ["The free electrons' plasma energy is 9.69 eV (10.3 across c and 8.3 along c). The plasmon is given for light polarised across c, where the crystal conducts best. With the transitions between bands, the lowest plasmon lies at 14.66 eV, where that polarisation's ε₁ rises through zero and ε₂, with the free electrons' part, is 0.47.", "Up to 8 eV, the mean ε₂ of the transitions between bands has a local peak of 69 at 1.2 eV. For light polarised across c, the ε₂ of the transitions between bands is already over 1 at 0.3 eV, the lowest energy that is looked at, so no onset is given. A clear window, in which it stays under 1 just above the plasmon, is looked for only where the plasmon lies under 5 eV.", "At 633 nm, by axis, ε is −44 + 20i across c and −23 + 39i along c. Depending on the polarisation, it reflects 89% across c and 75% along c, a contrast of 14 points.", "The absorption of a small sphere of it in water has no strong, clear peak between 0.5 and 5 eV, but rises to 77 μm² per μm³ by 5 eV. The sphere's plasmon needs ε₁ near −3.5 and a small ε₂.", "The remaining notes are on the crystal's structure and ground state.", "Another structure of this formula, one from Alexandria in space group R-3m, lies 31 meV per atom below the crystal."]}, "run_times": {"this_property": ["r²SCAN single point with independent-particle optics (4 atoms, 864 k-points, 432-point k-mesh for the optics, 41 bands, k·p interpolation between the k-points): 46 s on 4 vCPUs (Intel Xeon)."]}}